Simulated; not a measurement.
{"formula": "Ni5Cu4", "space_group": "I4/mmm", "property": "optical response and colour of a metal", "method": {"name": "r²SCAN", "program": "dft", "known_error": "In our tests on 21 metals, its reflectance near 633 nm missed the measured one by 4 percentage points in the median, but by 19 to 28 in copper, TiN and AuAl₂, and in an earlier test by 38 in VN."}, "notes": ["The spectrum is that of independent particles, without local fields or spin–orbit coupling. The free electrons' damping isn't calculated, but taken as 0.1 eV. The transitions between bands are smeared by 0.1 eV, and their lifetimes, which would smooth peaks and dips, are left out.", "A reflectance is a flat surface's at normal incidence, and the colour is that of its mirror reflection in daylight. They and ε are means over polarisations. The film is free-standing and has that mean ε, and the sunlight is AM1.5G. The sphere is far smaller than the wavelength, and a value for a range is a mean over photon energy.", "r²SCAN puts the filled d bands of Cu too high, so any transitions from them begin too low, in a true metal by some tenths of an eV. These are the figures of the magnetic order that is given, and can change much with that order. The plasma energy and colour can be far off if the moments are false.", "The lowest plasmon is taken as the first energy at which ε₁ rises through zero with an ε₂ under 2, or under 5 if that zero is sharp.", "The remaining notes are on the crystal's structure and ground state.", "r²SCAN can give a metal moments that are too large, or that the real one lacks, and can choose the wrong order."], "caution": "The crystal's structure or ground state is in some doubt; see the notes after the results.", "structure": {"cell": {"a": 7.454, "c": 3.518}, "sites": [["Ni", "2a", 0, 0, 0], ["Ni", "8h", 0.3355, 0.3355, 0], ["Cu", "8i", 0.331, 0, 0]], "relaxed_in": "r²SCAN", "starting_structure": "a calculated one from the Alexandria database"}, "values": {"unscreened_plasma_energy_of_free_electrons_eV": 5.81, "least_unscreened_plasma_energy_over_polarisations_eV": 5.74, "polarisation_of_plasmon_and_onset": "none, as they are those of the mean ε", "lowest_plasmon_eV": null, "interband_onset_eV": null, "reflectance_percent": {"450 nm": 58, "550 nm": 63, "633 nm": 67, "650 nm": 67}, "permittivity_at_633_nm": {"ε1": -11, "ε2": 17}, "interband_ε2": {"0.5 eV": 75, "0.75 eV": 43, "1 eV": 34, "1.25 eV": 29, "1.5 eV": 23, "2 eV": 16, "3 eV": 11, "5 eV": 5.0}, "plasmonic_quality_−ε1/ε2_at_633_nm": 0.67, "colour_CIELAB": {"L*": 83, "a*": 1, "b*": 4, "C*": 5}, "sunlight_absorbed_by_an_opaque_piece_percent": 30, "daylight_through_a_10_nm_film_percent": 27, "width_of_hyperbolic_range_eV": 0.0, "absorption_of_a_small_sphere_in_water_um2_per_um3": {"400 to 700 nm": 19, "700 to 1350 nm": 3.9}, "mean_interband_ε2_from_800_to_2500_nm": 37}, "ground_state": {"method": "r²SCAN", "program": "dft", "energy_above_hull_meV_per_atom": 58, "magnetic_order": "ferromagnetic", "kind_of_order_is_decided_in_this_method": false}, "notes_on_the_results": {"notes": ["The free electrons' plasma energy is 5.81 eV (5.7 across c and 6.0 along c). The mean ε₁ first rises through zero at 4.86 eV, but with an ε₂ of 4.4 that is too damped to count as a plasmon. With such a loss a zero counts only if its width is under a fifth of its energy, and this one's width is 1.04 eV. The mean ε has no plasmon up to 24 eV.", "Up to 8 eV, the mean ε₂ of the transitions between bands has a local peak of 7.6 at 5.6 eV. It is already over 1 at 0.3 eV, the lowest energy that is looked at, so no onset is given.", "Between 0.5 and 5 eV, a small sphere of it in water absorbs with its most prominent peak at 4.53 eV, where its cross-section for each volume is 88 μm² per μm³ and ε is −1.8 + 4.8i for the polarisation that absorbs most. The sphere's plasmon needs ε₁ near −3.5 and a small ε₂.", "The remaining notes are on the crystal's structure and ground state.", "The magnetic order is undecided, since the lowest states are too close to rank with confidence."]}, "run_times": {"this_property": ["r²SCAN single point with independent-particle optics (9 atoms, 1,280 k-points, 640-point k-mesh for the optics, 144 bands, k·p interpolation between the k-points, spin-polarised): 62 s on 16 vCPUs (AMD EPYC)."]}}